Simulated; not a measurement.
{"title": "H₂ breaking the Ge–Ge back bond of (*Ge)₃GeH, on Ge(111), with one H on each top Ge atom", "sort": "cleavage of a back bond", "process": "chemical etching, by neutral molecules or atoms in a vacuum, with no ions, light or solvent", "equation": "(*Ge)₃GeH + H₂(g) → (*Ge)₂GeH₂ + *GeH", "notation": "A star marks an atom that is bound to the rest of the solid, a dot a dangling bond, and (g) one molecule or atom in the gas.", "surface": "Ge(111), with one H on each top Ge atom.", "molecules": ["H₂, hydrogen"], "series": [{"series": "A molecule breaks one of a surface atom's bonds (the proton's relay: none; the surface: Ge(111), with one H on each top Ge atom; the site: 1; the bond: to *Ge (a back bond); the atom's end groups: H; the atom's bonds to the solid: 3)", "what_changes": "the etchant", "here": "H₂"}, {"series": "A molecule breaks one of a surface atom's bonds (the etchant: H₂; the proton's relay: none; the atom's end groups: H; the atom's bonds to the solid: 3; the kind of bond: one to the solid)", "what_changes": "the surface and its site, and where an atom has unlike bonds the one that breaks", "here": "Ge(111), with one H on each top Ge atom; site 1; (*Ge)₃GeH; bond to *Ge (a back bond)"}], "method": {"slab": "The slab was cut from the bulk crystal, with 3 bilayers and an H-capped back. The lowest bilayer and its H are held. For this record DFT relaxed all but the 27 held atoms of the slab's 72 (Ge₅₄H₁₈), in a periodic cell of 12.00 by 12.00 Å at 120° (1.25 nm²) that is 27.5 Å high. The cell's sides and the held atoms' places were set beforehand, with our DFT code, another plane-wave PAW code.", "dft": "Plane-wave PAW DFT in VASP 6.6.1, with a cutoff of 500 eV, a 2×2 mesh of k-points shifted from Γ by 0.5 and 0.5 of a step, Gaussian smearing of 0.01 eV and a dipole correction. Each gas is one molecule in a box, at the same cutoff. The PAW datasets are VASP's Ge_GW, Ge_d and H_GW, whose projectors are applied in real space on slabs. Of an element's two, the one with the d shell as valence is for its atoms in the bonds that the search named, those that leave, those bound to N, O or F before the step, and a gas's. Structures were converged on r²SCAN+rVV10's own forces, to 0.03 eV/Å unless a doubt says otherwise, by our optimiser, in which a learned potential only chooses the next point. Each energy is then a single point from a fresh start, with its total moment held at a whole number. Where a closed shell on a slab had orbitals that polarise easily, or a narrow gap, a start with opposed moments was tried too, and a triplet if that won, if the gap was narrow or, in r²SCAN+rVV10, if one atom had filled and empty levels close together. A molecule with a small gap was tried at other total moments. Other methods began from r²SCAN+rVV10's moments, and on a slab kept an open shell's total. The lowest state is given, and that search can miss a lower one. The values in HSE06-D3(BJ), rev-vdW-DF2 and RPBE are such single points on r²SCAN+rVV10's structures, and not those methods' own minima or saddles. RPBE has no dispersion term, so can put a state that dispersion binds, as it does a large adsorbed molecule, far too high. Short launches in RPBE start each run, seed its spins, and print the charges of r²SCAN+rVV10's orbitals, which they then hold still. Their energies and forces, of which VASP can warn, aren't used. HSE06's exact exchange is on VASP's coarser grid (PRECFOCK = Fast), which by an estimate puts about 1% of such cases off by 0.02 to 0.05 eV, or over 10% of a small value.", "search": "Paths were searched with the potential PET-MAD (PET-MAD-S 1.6, learned from r²SCAN without spin), with D3(BJ) added. From 3 choices of reacting atoms it relaxed 101 poses with the bonds half made, tried to climb from 7 of them to saddles, and drove the bonds from 10 other starts, and found 17 paths, repeats included. 5 of the lowest paths were then tried in DFT. The record gives one that runs downhill from the gas if there is one, and otherwise the lowest, preferring those without side reactions. Each saddle has a negative curvature in DFT, and was followed down on both sides. A lower path, or another reaction altogether, may exist. Any barrier between the gas and the path's start wasn't searched for in DFT. Beside those counts, a second search from 28 new starts, with another learned potential, offered DFT two further paths. The path that is given came from it. The lowest product was also sought by a second search, from new starts.", "clusters": "A value “on a cluster” is the slab's in HSE06-D3(BJ), plus the named method's less HSE06-D3(BJ)'s on H18Ge7, which is cut from each structure around the reacting atoms, with H on its 13 cut bonds. A gas is its own cluster. Those runs are PySCF's, all-electron and scalar-relativistic (X2C), with density fitting and no counterpoise correction. The functionals are in x2c-TZVPPall with added diffuse functions, and the VV10 and rVV10 terms are evaluated on densities that were converged without them. Whatever the cluster leaves out, such as most of a molecule's binding by dispersion, stays the hybrid's. As a test of the cut, the change from r²SCAN+rVV10 to HSE06-D3(BJ) in the barrier differs by 0.01 eV between cluster and slab, or 0% of that value. In six steps of deposition, ωB97M-V's values on a cluster lay a mean 0.07 eV (6%) from its values on the whole slab in our DFT code, mostly binding more, and 0.19 eV (25%) for one adsorption.", "zero_point_terms": "They are harmonic, from the vibrations of 12 atoms at and around the reacting bonds, with all the others held. DFT's are from central differences of 0.03 Å, which soften the turning of an X–H, so that a free H₂'s or HF's reads up to about 200i cm⁻¹. "}, "known_errors": ["Where 17 saddles from the same search were set against experiments, mostly for small molecules on silicon and metals, r²SCAN+rVV10's energy from the gas was off by 0.38 eV on average (70% of their mean size), and too low in 16. Against seven measured activation energies of eliminations from silanes, halodisilanes and germanes in the gas, r²SCAN+rVV10 with zero-point terms was off by 0.18 eV on average (8%), and missed our mark on the changes between like reactions (0.28 eV off, or about 100% of their mean size). On those molecules ωB97M-V (7%) and CCSD(T) (5%) met our marks. The highest step of one atom's removal didn't predict the measured activation energies of eight whole etches of Si and SiO₂, and missed our mark. Three of those, all by halogens or their atoms, had a stage for which no path to a stable product was found, and the other five were off by 0.8 eV on average (about 80%). These checks, and any counts of repeated searches, are from calculations in our DFT code, another code. The quickest 26 of 28 steps that were searched afresh in both codes had the same sort of outcome, though in one a search found only a part of the path. Their r²SCAN+rVV10 barriers and other energies differed by a mean 0.018 eV (under 2%), and by at most 0.05 eV but for two reaction energies (0.13 and 0.28 eV), whose searches probably found different products. The other 2 weren't compared.", "In a random 44 steps with a whole barrier, a harder search from another seed moved that by a mean 0.04 eV (3%), and lowered no highest saddle by over 0.05 eV, but in two it found only a barrier 0.3 or 0.5 eV (5 or 48%) higher. Of eight with a partial or stray path, it lowered one by 1.05 eV (75% of those barriers' mean). Of 11 with no barrier, it gave a saddle in one. ", "Energies are electronic ones, extrapolated to no smearing, with no zero-point, thermal or entropy terms and no spin–orbit coupling. They hold for this slab and coverage, and the slab's size wasn't varied for this case."], "reacting_bonds": {"mechanism_searched": "The reacting Ge atom gains H, and the Ge atom from which it parts gains H.", "site_and_mechanism": "directly", "bonds_to_form": ["Ge46–H73", "Ge37–H74"], "bonds_to_break": ["H73–H74", "Ge46–Ge37"]}, "outcome": "One saddle was found on the path.", "values": [{"quantity": "barrier", "definition": "The energy of the saddle less that of the path's start.", "eV": {"r²SCAN+rVV10": 2.77, "HSE06-D3(BJ)": 2.79, "rev-vdW-DF2": 2.64, "RPBE": 2.84, "ωB97M-V on a cluster": 2.94}, "agreement": "The slab's 3 methods with dispersion span 0.15 eV, or 5% of r²SCAN+rVV10's value.", "zero_point_term_to_add_eV": {"r²SCAN+rVV10": 0.01}}, {"quantity": "saddle's energy from the gas", "definition": "The energy of the saddle less that of the reactants apart. It's negative where the saddle lies below the gas's level.", "eV": {"r²SCAN+rVV10": 2.75, "HSE06-D3(BJ)": 2.74, "rev-vdW-DF2": 2.61, "RPBE": 2.86, "ωB97M-V on a cluster": 2.91}, "agreement": "The slab's 3 methods with dispersion agree on the sign, and span 0.14 eV, or 5% of r²SCAN+rVV10's value. RPBE, without dispersion, has the same sign as r²SCAN+rVV10.", "zero_point_term_to_add_eV": {"r²SCAN+rVV10": 0.04}}, {"quantity": "reverse barrier", "definition": "The energy of the saddle less that of the path's end.", "eV": {"r²SCAN+rVV10": 1.68, "HSE06-D3(BJ)": 1.7, "rev-vdW-DF2": 1.49, "RPBE": 1.52, "ωB97M-V on a cluster": 1.91}, "agreement": "The slab's 3 methods with dispersion span 0.21 eV, or 12% of r²SCAN+rVV10's value.", "zero_point_term_to_add_eV": {"r²SCAN+rVV10": -0.1}}, {"quantity": "adsorption energy", "definition": "The energy of the path's start less that of the reactants apart. It's negative where the gas binds, before it reacts. Only places near the reacting sites were searched.", "eV": {"r²SCAN+rVV10": -0.02, "HSE06-D3(BJ)": -0.05, "rev-vdW-DF2": -0.03, "RPBE": 0.02, "ωB97M-V on a cluster": -0.03}, "agreement": "The slab's 3 methods with dispersion agree on the sign, and span 0.03 eV.", "zero_point_term_to_add_eV": {"r²SCAN+rVV10": 0.02}}, {"quantity": "reaction energy", "definition": "The energy of the path's end less that of the reactants apart. It's negative where the step releases energy. The product is the minimum in which this path ends, and may not be the lowest.", "eV": {"r²SCAN+rVV10": 1.07, "HSE06-D3(BJ)": 1.04, "rev-vdW-DF2": 1.12, "RPBE": 1.34, "ωB97M-V on a cluster": 1.0}, "agreement": "The slab's 3 methods with dispersion agree on the sign, and span 0.08 eV, or 7% of r²SCAN+rVV10's value. RPBE, without dispersion, has the same sign as r²SCAN+rVV10.", "zero_point_term_to_add_eV": {"r²SCAN+rVV10": 0.14}}], "rate_constants": {"about": "log₁₀ of rates in s⁻¹ over one saddle at one site, by harmonic transition-state theory. Each takes its method's energies, and r²SCAN+rVV10's quantum vibrations of the atoms that the zero-point terms cover, with those under 50 cm⁻¹ raised to that. The spread is that of the methods with dispersion. It isn't the whole error, since tunnelling, other paths, anharmonic motion and the other atoms' entropy are left out. None is given where a barrier is too low for the theory, or from a molecule that the method binds by under 3kT. They haven't been checked against measurements, and aren't rates of growth or etching.", "tables": [{"of": "From the gas over the saddle. It's for a free site and an ideal gas at 1 Torr, and holds while adsorbed molecules mostly desorb again. None is given where they would mostly fill the site.", "rates": [{"celsius": 25, "log10_per_second": {"r²SCAN+rVV10": -41.9, "HSE06-D3(BJ)": -41.7, "rev-vdW-DF2": -39.6, "RPBE": -43.7, "ωB97M-V on a cluster": -44.6}, "spread_in_decades": 5.0}, {"celsius": 250, "log10_per_second": {"r²SCAN+rVV10": -21.9, "HSE06-D3(BJ)": -21.8, "rev-vdW-DF2": -20.6, "RPBE": -23.0, "ωB97M-V on a cluster": -23.4}, "spread_in_decades": 2.8}, {"celsius": 600, "log10_per_second": {"r²SCAN+rVV10": -11.3, "HSE06-D3(BJ)": -11.2, "rev-vdW-DF2": -10.5, "RPBE": -11.9, "ωB97M-V on a cluster": -12.2}, "spread_in_decades": 1.7}]}, {"of": "Backwards from the path's end over the saddle.", "rates": [{"celsius": 25, "log10_per_second": {"r²SCAN+rVV10": -13.6, "HSE06-D3(BJ)": -14.0, "rev-vdW-DF2": -10.5, "RPBE": -11.0, "ωB97M-V on a cluster": -17.5}, "spread_in_decades": 7.0}, {"celsius": 250, "log10_per_second": {"r²SCAN+rVV10": -1.9, "HSE06-D3(BJ)": -2.1, "rev-vdW-DF2": -0.1, "RPBE": -0.4, "ωB97M-V on a cluster": -4.1}, "spread_in_decades": 4.0}, {"celsius": 600, "log10_per_second": {"r²SCAN+rVV10": 4.4, "HSE06-D3(BJ)": 4.3, "rev-vdW-DF2": 5.5, "RPBE": 5.3, "ωB97M-V on a cluster": 3.1}, "spread_in_decades": 2.4}]}]}, "notes": ["A separate search over sites and conformers found no product of this equation alone that lies more than 0.05 eV below this path's."], "states": {"about": "All of these are r²SCAN+rVV10's, unless a key names another method. An atom's number is its place in the cell, and a bonded neighbour is any atom within about 1.3 times the sum of the covalent radii, which at a saddle can be a mere contact. Energies count from the surface before the step, with any arriving gas far away. An imaginary wavenumber is from DFT's curvature along a direction that the optimiser's model gave, so its size is roughly a lower limit. Stiff vibrations are the harmonic ones above 1300 cm⁻¹, of the atoms around the reacting bonds alone. A slab's gap and edges are those of the whole thin slab at its k-points, surface states and underside included, so they aren't the material's own. Those points omit Γ, so they can overstate even the slab's gap, and serve only to compare states. Where a molecule has no bound empty level, its LUMO is a state of its box. The dipole is the whole cell's, and is positive where its positive end is on top. Bader's charges are left out where their basins were doubtful, and on a slab with covalent bonds between like atoms, where their signs can mislead. Hirshfeld's are on another scale, and are usually several times smaller. ", "in_order": [{"state": "the surface before the step", "is": "a minimum", "lengths_Å": {"Ge46–Ge37": 2.44}, "stiff_vibrations_per_cm": [2037, 2059, 2065], "bonded_neighbours_Å": {"Ge37": "Ge47 2.44, Ge52 2.44, Ge46 2.44, Ge28 2.44", "Ge46": "H64 1.54, Ge40 2.44, Ge39 2.44, Ge37 2.44"}, "hirshfeld_charges_e": {"Ge37": 0.0, "Ge46": 0.05}, "gap_eV": {"r²SCAN+rVV10": 1.48, "HSE06-D3(BJ)": 1.82}, "band_edges_from_the_vacuum_eV": {"r²SCAN+rVV10": {"highest_filled": -4.69, "lowest_empty": -3.21}, "HSE06-D3(BJ)": {"highest_filled": -4.86, "lowest_empty": -3.04}}, "dipole_e_Å": 0.0}, {"state": "the arriving gas", "is": "a molecule of H₂", "lengths_Å": {"H73–H74": 0.74}, "stiff_vibrations_per_cm": [4388], "bonded_neighbours_Å": {"H73": "H74 0.74", "H74": "H73 0.74"}, "hirshfeld_charges_e": {"H73": 0.0, "H74": 0.0}, "homo_lumo_gap_eV": {"r²SCAN+rVV10": 10.86, "HSE06-D3(BJ)": 11.46}}, {"state": "the path's start", "is": "a minimum", "energy_eV": -0.02, "lengths_Å": {"Ge46–H73": 4.5, "Ge37–H74": 3.95, "H73–H74": 0.74, "Ge46–Ge37": 2.44}, "stiff_vibrations_per_cm": [2041, 2065, 2069, 4368], "bonded_neighbours_Å": {"Ge37": "Ge47 2.44, Ge52 2.44, Ge46 2.44, Ge28 2.45", "Ge46": "H64 1.54, Ge39 2.44, Ge40 2.44, Ge37 2.44", "H73": "H74 0.74", "H74": "H73 0.74"}, "hirshfeld_charges_e": {"Ge37": 0.0, "Ge46": 0.06, "H73": 0.0, "H74": -0.01}, "gap_eV": {"r²SCAN+rVV10": 1.48, "HSE06-D3(BJ)": 1.82}, "dipole_e_Å": 0.0}, {"state": "the saddle", "is": "a saddle", "energy_eV": 2.75, "lengths_Å": {"Ge46–H73": 1.85, "Ge37–H74": 2.01, "H73–H74": 0.88, "Ge46–Ge37": 3.21}, "angles_deg": {"H74–H73–Ge46": 82, "Ge37–Ge46–H73": 63, "H73–H74–Ge37": 180, "Ge46–Ge37–H74": 35}, "imaginary_wavenumber_per_cm": 983, "stiff_vibrations_per_cm": [1932, 2036, 2041, 2348], "bonded_neighbours_Å": {"Ge37": "Ge28 2.43, Ge47 2.44, Ge52 2.44", "Ge46": "H64 1.57, H73 1.85, H74 1.94, Ge39 2.42, Ge40 2.42", "H73": "H74 0.88, Ge46 1.85", "H74": "H73 0.88, Ge46 1.94"}, "hirshfeld_charges_e": {"Ge37": -0.07, "Ge46": 0.18, "H73": 0.0, "H74": 0.0}, "gap_eV": {"r²SCAN+rVV10": 1.33, "HSE06-D3(BJ)": 1.68}, "dipole_e_Å": 0.07}, {"state": "the path's end", "is": "a minimum", "energy_eV": 1.07, "lengths_Å": {"Ge46–H73": 1.54, "Ge37–H74": 1.53, "H73–H74": 2.31, "Ge46–Ge37": 3.57}, "stiff_vibrations_per_cm": [2010, 2067, 2068, 2074, 2106], "bonded_neighbours_Å": {"Ge37": "H74 1.53, Ge28 2.39, Ge47 2.41, Ge52 2.41", "Ge46": "H73 1.54, H64 1.55, Ge40 2.45, Ge39 2.45", "H73": "Ge46 1.54", "H74": "Ge37 1.53"}, "hirshfeld_charges_e": {"Ge37": 0.04, "Ge46": 0.12, "H73": -0.06, "H74": -0.08}, "gap_eV": {"r²SCAN+rVV10": 1.49, "HSE06-D3(BJ)": 1.83}, "dipole_e_Å": -0.02}]}, "structures": {"about": "Positions in Å of the reacting groups and the atoms that hold them, with the vacuum along +z. The minima and saddles are r²SCAN+rVV10's. The slab is periodic in its plane, so two bonded atoms may be printed a cell apart.", "the path's start": "Ge28 2.01 8.08 11.63; Ge37 2.02 8.07 14.07; Ge39 4.02 4.60 14.06; Ge40 6.02 8.07 14.06; Ge46 4.02 6.91 14.84; Ge47 2.02 10.38 14.85; Ge52 0.01 6.91 14.85; H64 4.03 6.90 16.39; H73 2.03 8.02 18.72; H74 1.85 8.17 18.02", "the saddle": "Ge28 1.99 8.09 11.64; Ge37 2.21 7.96 14.06; Ge39 4.03 4.47 14.07; Ge40 6.13 8.12 14.07; Ge46 4.80 6.46 15.22; Ge47 2.00 10.27 14.79; Ge52 0.10 6.98 14.79; H64 5.59 6.01 16.49; H73 3.60 7.15 16.46; H74 3.18 7.40 15.72", "the path's end": "Ge28 1.94 8.12 11.49; Ge37 1.93 8.12 13.88; Ge39 4.09 4.57 14.16; Ge40 6.09 8.03 14.16; Ge46 4.69 6.53 15.49; Ge47 2.07 10.34 14.81; Ge52 0.08 6.89 14.81; H64 5.70 5.94 16.51; H73 3.58 7.17 16.34; H74 3.25 7.36 14.06"}, "run_times": ["search for the step's paths with the learned potential PET-MAD and D3(BJ) (74 atoms): 435 s on 16 vCPUs (AMD EPYC).", "starts for a second search with the learned potential PET-MAD and D3(BJ) (74 atoms): 132 s on 8 vCPUs (AMD EPYC).", "searches for saddles and their ends with a learned potential, and not DFT (74 atoms): 8 s on one shared H100.", "single points on a second search's paths with the learned potential PET-MAD and D3(BJ) (74 atoms): 32 s on 4 vCPUs (AMD EPYC).", "search for the lowest product with the learned potential PET-MAD and D3(BJ) (74 atoms): 158 s on 16 vCPUs (AMD EPYC).", "first guesses at the step's saddles with the learned potential PET-MAD and D3(BJ) (74 atoms): 125 s on 16 vCPUs (AMD EPYC).", "relaxations with a learned potential, and not DFT (74 atoms): 25 s on one shared H100.", "checks of the proposed structures with the learned potential PET-MAD and D3(BJ) (74 atoms): 19 s on 8 vCPUs (AMD EPYC).", "single points of a molecule or a capped cluster in HSE06-D3(BJ), ωB97M-V, r²SCAN+rVV10, in a triple-zeta basis, in PySCF, 4 runs (23 to 25 atoms): 197 to 238 s each on 16 vCPUs (AMD EPYC, Intel Xeon).", "single points of a molecule or a capped cluster in HSE06-D3(BJ), ωB97M-V, r²SCAN+rVV10, in a triple-zeta basis, in PySCF (2 atoms): 5 s on 8 vCPUs (AMD EPYC)."]}